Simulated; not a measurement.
{"formula": "LaCuP", "space_group": "P-6m2", "property": "optical response and colour of a metal", "method": {"name": "r²SCAN", "program": "dft", "known_error": "In our tests on 21 metals, its reflectance near 633 nm missed the measured one by 4 percentage points in the median, but by 19 to 28 in copper, TiN and AuAl₂, and in an earlier test by 38 in VN."}, "notes": ["The spectrum is that of independent particles, without local fields or spin–orbit coupling. The free electrons' damping isn't calculated, but taken as 0.1 eV. The transitions between bands are smeared by 0.1 eV, and their lifetimes, which would smooth peaks and dips, are left out.", "A reflectance is a flat surface's at normal incidence, and the colour is that of its mirror reflection in daylight. They and ε are means over polarisations. The film is free-standing and has that mean ε, and the sunlight is AM1.5G. The sphere is far smaller than the wavelength, and a value for a range is a mean over photon energy. The dip is the lowest clear local minimum from 390 to 750 nm, and its place is only rough.", "r²SCAN puts the filled d bands of Cu too high, so any transitions from them begin too low, in a true metal by some tenths of an eV. These are the figures of the magnetic order that is given, and can change much with that order. The plasma energy and colour can be far off if the moments are false. r²SCAN misplaces the f levels of La, so the transitions from or to them are unreliable.", "The lowest plasmon is taken as the first energy at which ε₁ rises through zero with an ε₂ under 2, or under 5 if that zero is sharp. The strongest peak of energy loss can lie far higher."], "caution": "The crystal's structure or ground state is in some doubt; see the notes after the results.", "values": {"unscreened_plasma_energy_of_free_electrons_eV": 3.2, "least_unscreened_plasma_energy_over_polarisations_eV": 2.84, "polarisation_of_plasmon_and_onset": "across c", "lowest_plasmon_eV": 0.72, "interband_onset_eV": 0.68, "width_of_clear_window_above_plasmon_eV": 0.0, "reflectance_percent": {"450 nm": 37, "550 nm": 44, "633 nm": 43, "650 nm": 43}, "permittivity_at_633_nm": {"ε1": 9.2, "ε2": 15}, "dip_in_reflectance": {"wavelength_nm": 420, "reflectance_percent": 36}, "interband_ε2": {"0.5 eV": 0.31, "0.75 eV": 1.9, "1 eV": 6.4, "1.25 eV": 11, "1.5 eV": 15, "2 eV": 15, "3 eV": 10, "5 eV": 7.0}, "colour_CIELAB": {"L*": 72, "a*": -2, "b*": 7, "C*": 7}, "sunlight_absorbed_by_an_opaque_piece_percent": 58, "daylight_through_a_10_nm_film_percent": 30, "width_of_hyperbolic_range_eV": 0.0, "absorption_of_a_small_sphere_in_water_um2_per_um3": {"400 to 700 nm": 14, "700 to 1350 nm": 4.3}, "mean_interband_ε2_from_800_to_2500_nm": 7.4}, "structure": {"cell": {"a": 4.032, "c": 4.282}, "sites": [["La", "1a", 0, 0, 0], ["Cu", "1d", "1/3", "2/3", 0.5], ["P", "1f", "2/3", "1/3", 0.5]], "relaxed_in": "r²SCAN", "starting_structure": "a calculated one from the Alexandria database"}, "ground_state": {"method": "r²SCAN", "program": "dft", "energy_above_hull_meV_per_atom": 101, "magnetic_order": "ferromagnetic", "kind_of_order_is_decided_in_this_method": false}, "notes_on_the_results": {"notes": ["The free electrons' plasma energy is 3.20 eV (3.4 across c and 2.8 along c). The plasmon is given for light polarised across c, where the crystal conducts best. With the transitions between bands, the lowest plasmon lies at 0.72 eV, where that polarisation's ε₁ rises through zero and ε₂, with the free electrons' part, is 4.3. With such a loss a zero counts only if its width is under a fifth of its energy, and this one's width is 0.13 eV, which depends on the assumed damping. By axis, the lowest plasmons are: 0.72 eV across c and 0.63 eV along c.", "Up to 8 eV, the mean ε₂ of the transitions between bands has local peaks of 15 at 2.1 eV, 12 at 3.5 eV and 9.4 at 5.6 eV. For light polarised across c, the ε₂ of the transitions between bands first reaches 1 at 0.68 eV. It is over 1 at the plasmon, so no clear window, in which it would stay under 1, opens there.", "At 633 nm, depending on the polarisation, it reflects 46% across c and 37% along c, a contrast of 8 points by the unrounded values.", "Between 0.5 and 5 eV, a small sphere of it in water absorbs with its most prominent peak at 0.68 eV, where its cross-section for each volume is 12 μm² per μm³ and ε is −3.2 + 4.5i for the polarisation that absorbs most. By 5 eV that cross-section has risen further, to 52. The sphere's plasmon needs ε₁ near −3.5 and a small ε₂.", "From 6.42 eV to 6.91 eV, ε₁ is negative for one polarisation and positive for another, and that is the widest of several such stretches. But to count as hyperbolic it has to be larger in size than ε₂ in both, and no such range is 0.05 eV wide. Within that stretch it comes nearest at 6.72 eV, where ε is −1.5 + 6.0i across c and 2.0 + 7.2i along c.", "The remaining notes are on the crystal's structure and ground state.", "Another structure of this formula, one from Alexandria in space group P6_3/mmc, lies 15 meV per atom below the crystal.", "The magnetic order is undecided, since a rougher run with opposed spins, which are slight within the atomic spheres, ended near or below parallel spins and wasn't followed up. DFT often gives a metal weak moments that the real one lacks, so this one's may not be real."]}, "run_times": {"this_property": ["r²SCAN single point with independent-particle optics (3 atoms, 4,624 k-points, 49 bands, k·p interpolation between the k-points, spin-polarised): 3.2 min on 4 vCPUs (Intel Xeon)."]}}